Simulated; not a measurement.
{"formula": "Ca2GeSe4", "space_group": "P2_1", "property": "effective masses", "method": {"name": "r²SCAN+rVV10 without spin–orbit coupling or phonons, as the bare bands' conductivity masses, averaged over each edge's carriers at 300 K", "program": "The DFT code and BoltzTraP2 26.3.1", "known_error": "In our tests against HSE06 with spin–orbit coupling, r²SCAN's mean masses were 8% off for the electrons of 12 semiconductors and 13% off for the holes of nine, which were mostly too light."}, "notes": ["A carrier's mass is the harmonic mean over directions.", "The distance to the next band is the least at one k-point, among the states within 0.1 eV of the edge.", "Coordinates of k are in the reciprocal axes of the conventional cell.", "The remaining notes are on the crystal's structure and ground state.", "The gap in r²SCAN+rVV10 is typically 20 to 30% too narrow, by our tests."], "caution": "The crystal's structure or ground state is in some doubt; see the notes after the results.", "values": {"electron_mass_mₑ": 0.65, "electron_masses_by_direction_mₑ": {"along b": 0.47, "at 3° from c": 0.54, "at 3° from the normal to the bc plane": 1.6}, "electron_density_of_states_mass_mₑ": 0.69, "effective_density_of_conduction_states_at_300_K_per_cm3": 1.4e+19, "conduction_bottom_at": "Γ", "distance_to_the_next_conduction_band_eV": 0.28, "hole_mass_mₑ": 1.4, "hole_masses_by_direction_mₑ": {"along b": 0.76, "at 8° from the normal to the ab plane": 1.9, "at 8° from a": 2.8}, "hole_density_of_states_mass_mₑ": 2.8, "effective_density_of_valence_states_at_300_K_per_cm3": 1.2e+20, "valence_top_at": "near k = (0.24, 0, 0.08)", "distance_to_the_next_valence_band_eV": 0.01}, "structure": {"cell": {"a": 6.794, "b": 7.039, "c": 7.92, "beta": 107.35}, "sites": [["Ca", "2a", 0.2267, 0, 0.0559], ["Ca", "2a", 0.2432, 0.0226, 0.5604], ["Ge", "2a", 0.2372, 0.4642, 0.8097], ["Se", "2a", 0.0229, 0.7289, 0.2616], ["Se", "2a", 0.0268, 0.7361, 0.7545], ["Se", "2a", 0.4335, 0.3992, 0.1012], ["Se", "2a", 0.4346, 0.4162, 0.6151]], "relaxed_in": "r²SCAN+rVV10", "starting_structure": "a calculated one from the Open Quantum Materials Database"}, "ground_state": {"method": "r²SCAN+rVV10", "program": "dft", "energy_above_hull_meV_per_atom": 58, "magnetic_order": "none"}, "notes_on_the_results": {"notes": ["The valence band comes within 0.02 eV of its top at Γ too.", "The remaining notes are on the crystal's structure and ground state.", "Another structure of this formula, one built by analogy with a form of Ca₂SiSe₄, in space group Pnma, lies 38 meV per atom below the crystal."]}, "run_times": {"this_property": ["r²SCAN+rVV10 single point with band energies, 6 runs (14 atoms, 24 k-points): from 20 s (bands at 48 k-points) to 88 s (bands at 320 k-points) on 16 vCPUs (Intel Xeon), summing to 5.1 min.", "r²SCAN+rVV10 single point with band energies (14 atoms, 24 k-points, bands at 1 k-point): 16 s on 4 vCPUs (Intel Xeon).", "BoltzTraP2, band interpolation and Boltzmann transport (14 atoms, 8 bands, 588 irreducible k-points): 24 s on 4 vCPUs (Intel Xeon).", "Together these used 84 vCPU-minutes."]}}